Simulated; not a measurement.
{"formula": "Sr2Au17", "space_group": "R-3m", "property": "plasma frequency and Fermi velocity", "method": {"name": "r²SCAN", "program": "The DFT code and BoltzTraP2 26.3.1", "known_error": "In our tests on 28 metals, its plasma frequencies missed the measured ones by 13% in the median and were mostly too high, most of all in the magnets Fe and FeSn, at 1.7 and 2.6 times the measured."}, "notes": ["BoltzTraP2 interpolated the bands from 3488 irreducible k-points. The sums over the Fermi surface are at 300 K, without spin–orbit coupling. The plasma frequency is Drude's, unscreened. All electrons are taken to have one mean free path λ, which isn't calculated. Correlations that make electrons heavier are left out."], "values": {"plasma_frequency_eV": 4.06, "rms_fermi_velocity_1e5_m_per_s": 7.54, "resistivity_times_mean_free_path_1e-16_ohm_m2": 24.1, "lowest_plasma_frequency_eV": 3.44, "highest_plasma_frequency_eV": 5.08, "resistivity_times_mean_free_path_along_best_axis_1e-16_ohm_m2": 17.2, "resistivity_times_mean_free_path_along_worst_axis_1e-16_ohm_m2": 30.2}, "structure": {"cell": {"a": 9.676, "c": 14.015}, "sites": [["Sr", "6c", 0, 0, 0.3392], ["Au", "6c", 0, 0, 0.1013], ["Au", "9d", 0.5, 0, 0.5], ["Au", "18f", 0.3085, 0, 0], ["Au", "18h", 0.1647, 0.8353, 0.4885]], "relaxed_in": "r²SCAN", "starting_structure": "a calculated one from the Alexandria database"}, "ground_state": {"method": "r²SCAN", "program": "dft", "energy_above_hull_meV_per_atom": 0, "magnetic_order": "none"}, "notes_on_the_results": {"notes": ["The plasma frequency is 3.44 eV in the ab plane and 5.08 along c, with a root mean square of 4.06. On their own k-mesh, these sums have 0.22 states per eV and atom at the Fermi level.", "The resistivity times λ is 30.2 × 10⁻¹⁶ Ω m² in the ab plane and 17.2 along c, with a harmonic mean of 24.1."]}, "run_times": {"this_property": ["r²SCAN single point with band energies, 18 runs (19 atoms, 112 k-points): from 16 s (bands at 31 k-points) to 3.6 min (bands at 581 k-points) on 16 vCPUs, summing to 33 min.", "BoltzTraP2, band interpolation and Boltzmann transport, 5 runs (19 atoms): from 4 s (5 bands, 31 irreducible k-points) to 10 s (6 bands, 1,248 irreducible k-points) on 4 vCPUs (AMD EPYC), summing to 30 s.", "BoltzTraP2, band interpolation and Boltzmann transport (19 atoms, 6 bands, 3,488 irreducible k-points): 41 s on 32 vCPUs (AMD EPYC).", "Together these used 9.2 vCPU-hours."]}}